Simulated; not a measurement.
{"formula": "Hf2ZrNi4Ge4", "space_group": "Immm", "property": "optical response and colour of a metal", "method": {"name": "r²SCAN", "program": "dft", "known_error": "In our tests on 21 metals, its reflectance near 633 nm missed the measured one by 4 percentage points in the median, but by 19 to 28 in copper, TiN and AuAl₂, and in an earlier test by 38 in VN."}, "notes": ["The spectrum is that of independent particles, without local fields or spin–orbit coupling. The free electrons' damping isn't calculated, but taken as 0.1 eV. The transitions between bands are smeared by 0.1 eV, and their lifetimes, which would smooth peaks and dips, are left out.", "A reflectance is a flat surface's at normal incidence, and the colour is that of its mirror reflection in daylight. They and ε are means over polarisations. The film is free-standing and has that mean ε, and the sunlight is AM1.5G. The sphere is far smaller than the wavelength, and a value for a range is a mean over photon energy.", "The lowest plasmon is taken as the first energy at which ε₁ rises through zero with an ε₂ under 2, or under 5 if that zero is sharp. The strongest peak of energy loss can lie far higher. Over 8 eV ε₁ often grazes zero, so the plasmon can be many eV wide, and another zero could have counted. Its energy hasn't been tested against measurement."], "structure": {"cell": {"a": 3.894, "b": 6.496, "c": 12.841}, "sites": [["Hf", "4i", 0, 0, 0.3718], ["Zr", "2b", 0, 0.5, 0.5], ["Ni", "8l", 0, 0.2, 0.1775], ["Ge", "4g", 0, 0.3019, 0], ["Ge", "4j", 0.5, 0, 0.2137]], "relaxed_in": "r²SCAN", "starting_structure": "a calculated one from the Open Quantum Materials Database"}, "values": {"unscreened_plasma_energy_of_free_electrons_eV": 2.01, "least_unscreened_plasma_energy_over_polarisations_eV": 1.21, "polarisation_of_plasmon_and_onset": "along a", "lowest_plasmon_eV": 18.59, "interband_onset_eV": null, "reflectance_percent": {"450 nm": 46, "550 nm": 49, "633 nm": 50, "650 nm": 49}, "permittivity_at_633_nm": {"ε1": 7.2, "ε2": 20}, "interband_ε2": {"0.5 eV": 46, "0.75 eV": 32, "1 eV": 29, "1.25 eV": 29, "1.5 eV": 25, "2 eV": 20, "3 eV": 16, "5 eV": 12}, "colour_CIELAB": {"L*": 76, "a*": -2, "b*": 3, "C*": 3}, "sunlight_absorbed_by_an_opaque_piece_percent": 48, "daylight_through_a_10_nm_film_percent": 23, "width_of_hyperbolic_range_eV": 0.0, "absorption_of_a_small_sphere_in_water_um2_per_um3": {"400 to 700 nm": 13, "700 to 1350 nm": 4.6}, "mean_interband_ε2_from_800_to_2500_nm": 31}, "ground_state": {"method": "r²SCAN", "program": "dft", "energy_above_hull_meV_per_atom": 0, "magnetic_order": "none"}, "notes_on_the_results": {"notes": ["The free electrons' plasma energy is 2.01 eV (2.5 along a, 2.1 along b and 1.2 along c). The plasmon is given for light polarised along a, where the crystal conducts best. That polarisation's ε₁ first rises through zero at 0.38 eV, but with an ε₂ of 51 that is too damped to count as a plasmon. The lowest zero that is sharp, or has little loss, is the plasmon at 18.59 eV.", "For light polarised along a, the ε₂ of the transitions between bands is already over 1 at 0.3 eV, the lowest energy that is looked at, so no onset is given. A clear window, in which it stays under 1 just above the plasmon, is looked for only where the plasmon lies under 5 eV.", "At 633 nm, depending on the polarisation, it reflects 49% along a, 51% along b and 49% along c, a contrast of 2 points.", "The absorption of a small sphere of it in water has no strong, clear peak between 0.5 and 5 eV, but rises to 40 μm² per μm³ by 5 eV. The sphere's plasmon needs ε₁ near −3.5 and a small ε₂.", "From 5.15 eV to 5.92 eV, ε₁ is negative for one polarisation and positive for another, and that is the widest of several such stretches. But to count as hyperbolic it has to be larger in size than ε₂ in both, and no such range is 0.05 eV wide. Within that stretch it comes nearest at 5.36 eV, where ε is −1.3 + 11i along a, 0.75 + 11i along b and 0.18 + 10i along c."]}, "run_times": {"this_property": ["r²SCAN single point with independent-particle optics (11 atoms, 432 k-points, 182 bands, k·p interpolation between the k-points): 3.9 min on 4 vCPUs (AMD EPYC)."]}}